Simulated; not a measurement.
{"formula": "RbAgFeCl5", "space_group": "C2/c", "property": "magnetic ordering temperature, exchange couplings and magnons", "method": {"name": "r²SCAN+U+rVV10 (U = 2.5 eV on Fe) fit to collinear orders' energies, with a classical Monte Carlo", "program": "The DFT code and UppASD 6.0.2", "known_error": "On oxides and fluorides with a U it was mostly too low, and came within a quarter of the measured ordering temperature for 7 of 9 in our first test but only 1 of 11 in a second, where it gave 0.1 to 2 times the measured one, and it was far too high for a ferromagnetic iodide."}, "notes": ["These values belong to the calculated collinear order, which may well not be the real one, and another order would have others.", "The couplings are from the energies of collinear orders, with the relaxed crystal held. 16 runs were made, in cells of up to 32 atoms. The k-meshes have 24 to 45 points.", "The Curie–Weiss temperature is much rougher than an ordering temperature, and can have the wrong sign where couplings compete.", "With the same couplings, quantum spins S would have mean-field and Curie–Weiss temperatures (S + 1)/S times as large as these classical ones.", "With a U the couplings and magnons may still be too strong. Classical spins order too low, which can hide that in the temperature.", "The remaining notes are on the crystal's structure and ground state.", "In our tests on five chlorides and bromides, the gap in r²SCAN with a U was up to 1.5 eV too narrow.", "r²SCAN+U+rVV10 can choose the wrong magnetic order, or give one to a crystal that really has none."], "caution": "Some of these results are doubtful; see the notes after them.", "values": {"neel_temperature_K": null}, "structure": {"cell": {"a": 9.058, "b": 12.377, "c": 8.706, "beta": 111.36}, "sites": [["Rb", "4e", 0, 0.3448, 0.25], ["Ag", "4a", 0, 0, 0], ["Fe", "4e", 0, 0.6771, 0.25], ["Cl", "4e", 0, 0.085, 0.25], ["Cl", "8f", 0.1249, 0.2197, 0.6296], ["Cl", "8f", 0.1655, 0.4257, 0.9467]], "relaxed_in": "r²SCAN+U+rVV10 (U = 2.5 eV on Fe)", "starting_structure": "a calculated one from the Alexandria database"}, "ground_state": {"method": "r²SCAN+U+rVV10", "program": "dft", "energy_above_hull_meV_per_atom": 36, "magnetic_order": "antiferromagnetic"}, "notes_on_the_results": {"notes": ["The fit is too poor for any of the figures below to be given as a value. Such a misfit comes from couplings of more than two spins, from orbitals that are filled differently in different orders, or from longer couplings than could be fitted.", "They are fitted to E = −Σ J e·e over pairs of unit vectors, so a positive J favours parallel spins. There are 7 couplings, out to 9.1 Å, which take in those of longer bonds. Of the couplings, 3 are too small to tell from none, and taken as none. The fit misses the energies by 0.24 meV per spin, where those energies span 2.4 meV per spin. The spins are Fe 5.0 μB, by the orders' net moments.", "The chief couplings in meV, each with the first atom's number of such neighbours and how their spins lie: Fe–Fe +0.24 (2 at 5.32 Å, parallel), −0.70 (2 at 7.55 Å, opposed), −0.27 (2 at 8.71 Å, opposed), −0.24 (2 at 9.10 Å, half opposed).", "All of one atom's couplings add up to: Fe +2.42 meV. In such a sum each counts as positive where it favours this order. In the model, parallel spins lie 2.2 meV per spin above this order, with the structure held.", "Cooled in UppASD, the model ends in a spiral or canted state, 0.01 meV per spin below this order. That gain is 1.2% of the cooled state's energy. In that state the Fe–Fe pairs at 9.10 Å that are parallel in this order have a mean cosine of −0.01, and the Fe–Fe pairs at 9.10 Å that are opposed in this order have a mean cosine of −0.29. The gain is under twice what the fit misses its own energies by, so it doesn't show which state is really lower.", "In a classical Monte Carlo (UppASD) the cooled state orders at 4.7 K, against 9.4 K in mean field. That state isn't the collinear order that was calculated. The Curie–Weiss temperature is −7.6 K for these classical spins."]}, "run_times": {"this_property": ["r²SCAN+U+rVV10 single point, 16 runs (spin-polarised): from 17 s (16 atoms, 45 k-points) to 91 s (32 atoms, 24 k-points) on 16 vCPUs (Intel Xeon), summing to 11 min.", "UppASD, classical Heisenberg Monte Carlo temperature scan with the model's ground state (4 spins and 16 couplings per cell, supercells of some thousands of spins): 70 s on 16 vCPUs (AMD EPYC).", "Together these used 3.1 vCPU-hours."]}}